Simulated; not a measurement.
{"formula": "NbW8", "space_group": "I4/mmm", "property": "plasma frequency and Fermi velocity", "method": {"name": "r²SCAN", "program": "The DFT code and BoltzTraP2 26.3.1", "known_error": "In our tests on 28 metals, its plasma frequencies missed the measured ones by 13% in the median and were mostly too high, most of all in the magnets Fe and FeSn, at 1.7 and 2.6 times the measured."}, "notes": ["BoltzTraP2 interpolated the bands from 2418 irreducible k-points. The sums over the Fermi surface are at 300 K, without spin–orbit coupling. The plasma frequency is Drude's, unscreened. All electrons are taken to have one mean free path λ, which isn't calculated. Correlations that make electrons heavier are left out."], "structure": {"cell": {"a": 9.547, "c": 3.181}, "sites": [["Nb", "2a", 0, 0, 0], ["W", "8h", 0.3314, 0.3314, 0], ["W", "8i", 0.3342, 0, 0]], "relaxed_in": "r²SCAN", "starting_structure": "a calculated one from the Open Quantum Materials Database"}, "values": {"plasma_frequency_eV": 6.64, "rms_fermi_velocity_1e5_m_per_s": 8.66, "resistivity_times_mean_free_path_1e-16_ohm_m2": 10.2, "lowest_plasma_frequency_eV": 6.5, "highest_plasma_frequency_eV": 6.92, "resistivity_times_mean_free_path_along_best_axis_1e-16_ohm_m2": 9.27, "resistivity_times_mean_free_path_along_worst_axis_1e-16_ohm_m2": 10.7}, "ground_state": {"method": "r²SCAN", "program": "dft", "energy_above_hull_meV_per_atom": 4, "magnetic_order": "none"}, "notes_on_the_results": {"notes": ["The plasma frequency is 6.50 eV in the ab plane and 6.92 along c, with a root mean square of 6.64.", "The resistivity times λ is 10.7 × 10⁻¹⁶ Ω m² in the ab plane and 9.27 along c, with a harmonic mean of 10.2."]}, "run_times": {"this_property": ["r²SCAN single point with band energies (9 atoms, 375 k-points, bands at 78 k-points): 15 s on 4 vCPUs (AMD EPYC).", "r²SCAN single point with band energies, 9 runs (9 atoms, 375 k-points): from 8 s (bands at 159 k-points) to 23 s (bands at 997 k-points) on 16 vCPUs (AMD EPYC), summing to 2.0 min.", "BoltzTraP2, band interpolation and Boltzmann transport, 5 runs (9 atoms): from 14 s (11 bands, 159 irreducible k-points) to 50 s (11 bands, 2,418 irreducible k-points) on 4 vCPUs (AMD EPYC), summing to 1.9 min.", "Together these used 41 vCPU-minutes."]}}